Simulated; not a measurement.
{"formula": "NaYZnSe3", "space_group": "P2_1/m", "property": "refractive index and optical absorption", "method": {"name": "r²SCAN+rVV10 by independent particles, moved to HSE06's gap, without excitons, local fields, phonons or spin–orbit coupling", "program": "dft", "known_error": "In our tests on 54 crystals with direct gaps over 1.2 eV, it missed the refractive index measured below the gap by 3% on average, while Abbe numbers were about a quarter too high, and absorption near the edge was often only half the measured."}, "notes": ["The onsets share the error of HSE06's gap. In our tests on 150 semiconductors to which it gave 1 to 4 eV, HSE06 missed the measured gap by 0.3 eV on average, and was up to about 1 eV too narrow in ionic ones.", "The remaining notes are on the crystal's structure and ground state.", "The gap in r²SCAN+rVV10 is typically 20 to 30% too narrow, by our tests."], "caution": "Some of these results are doubtful; see the notes after them.", "structure": {"cell": {"a": 8.27, "b": 4.046, "c": 9.454, "beta": 103.33}, "sites": [["Na", "2e", 0.1924, 0.25, 0.2069], ["Y", "2e", 0.6702, 0.25, 0.1483], ["Zn", "2e", 0.0836, 0.25, 0.5997], ["Se", "2e", 0.0867, 0.25, 0.8558], ["Se", "2e", 0.5648, 0.25, 0.8396], ["Se", "2e", 0.7779, 0.25, 0.4726]], "relaxed_in": "r²SCAN+rVV10", "starting_structure": "a calculated one from the Alexandria database"}, "values": {"refractive_index_at_long_wavelengths": 2.35, "electronic_permittivity": 5.54, "refractive_index_at_589_nm": 2.5, "refractive_index_at_589_nm_by_polarisation": {"at 37° from c": 2.41, "at 50° from a": 2.54, "along b": 2.56}, "birefringence_at_long_wavelengths": 0.115, "birefringence_at_589_nm": 0.152, "abbe_number": 12, "onset_of_direct_absorption_at_1_per_μm_eV": 3.32, "onset_above_band_gap_eV": 0.5, "onset_of_direct_absorption_at_10_per_μm_eV": 3.66, "direct_absorption_at_589_nm_per_μm": 0, "efficiency_of_an_ideal_solar_cell_0.5_μm_thick_by_direct_absorption_percent": 2.1}, "ground_state": {"method": "r²SCAN+rVV10", "program": "dft", "energy_above_hull_meV_per_atom": 89, "magnetic_order": "none"}, "notes_on_the_results": {"notes": ["Every transition is moved up by 0.47 eV, which makes the least direct gap 2.82 eV, as in HSE06. That is also its band gap.", "The transition across r²SCAN+rVV10's least direct gap, at Γ, is forbidden or nearly so: its Kane energy 2|p|²/m is under 0.01 eV. The first transition at that point whose mean Kane energy is 1 eV or more lies 0.48 eV higher.", "Direct absorption that is under 1 per μm, but can still matter in a thick piece, begins at the least direct gap of 2.82 eV.", "Some polarisation reaches 1 per μm at 3.31 eV, and at 3.42 eV all of them do, a spread of 0.11 eV. The first polarisation lies at 37° from c and the last at 28° from a, 86° apart.", "Up to 10 eV, the mean ε₂, smoothed by 0.1 eV, has peaks of 7.5 at 4.1 eV and 8.8 at 6.9 eV.", "Sunlight (AM1.5G) offers 3.0 mA/cm² above the band gap of 2.82 eV, of which a film 500 nm thick on a mirror, with no reflection at its front, absorbs 0.9. With only the radiative loss of a perfect absorber with that gap, a film's efficiency would be 2.1%.", "Spin–orbit coupling, which is left out, narrows the least direct gap by 0.11 eV, and may move the onsets by as much. The Abbe number would be lower, with the edge so near to blue light."]}, "run_times": {"this_property": ["HSE06 single point with band energies (12 atoms, 30 k-points, bands at 6 k-points): 12 s on 16 vCPUs (AMD EPYC).", "r²SCAN+rVV10 single point with independent-particle optics (12 atoms, 60 k-points, 30-point k-mesh for the optics, 146 bands, k·p interpolation between the k-points): 1.9 min on 4 vCPUs (Intel Xeon).", "r²SCAN+rVV10 single point with independent-particle optics (12 atoms, 60 k-points, 1 k-point for the optics, 32 empty bands): 52 s on 4 vCPUs (Intel Xeon).", "Together these used 14 vCPU-minutes."]}}